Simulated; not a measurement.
{"formula": "C4H3AgN2O", "space_group": "P2_1/c", "property": "effective masses", "method": {"name": "r²SCAN+rVV10 without spin–orbit coupling or phonons, as the bare bands' conductivity masses, averaged over each edge's carriers at 300 K", "program": "The DFT code and BoltzTraP2 26.3.1", "known_error": "In our tests against HSE06 with spin–orbit coupling, r²SCAN's mean masses were 8% off for the electrons of 12 semiconductors and 13% off for the holes of nine, which were mostly too light."}, "notes": ["The layers lie in the bc plane.", "A carrier's mass is the harmonic mean over directions.", "The distance to the next band is the least at one k-point, among the states within 0.1 eV of the edge.", "Coordinates of k are in the reciprocal axes of the conventional cell.", "The remaining notes are on the crystal's structure and ground state.", "r²SCAN+rVV10 puts Cu's and Ag's filled d levels too high, so such a compound's gap is typically 0.6 to 1.1 eV too narrow, and can close."], "values": {"electron_mass_mₑ": 2.4, "electron_masses_by_direction_mₑ": {"along b": 1.1, "at 2° from the normal to the ab plane": 4.1, "at 2° from a": 8.0}, "electron_mass_within_layers_mₑ": 1.8, "electron_density_of_states_mass_mₑ": 4.3, "effective_density_of_conduction_states_at_300_K_per_cm3": 2.2e+20, "conduction_bottom_at": "zone-boundary point k = (0.5, 0.5, 0)", "distance_to_the_next_conduction_band_eV": 0.0, "hole_mass_mₑ": 1.8, "hole_masses_by_direction_mₑ": {"at 9° from c": 0.91, "along b": 3.2, "at 9° from the normal to the bc plane": 4.6}, "hole_mass_within_layers_mₑ": 1.4, "hole_density_of_states_mass_mₑ": 2.2, "effective_density_of_valence_states_at_300_K_per_cm3": 7.9e+19, "valence_top_at": "zone-boundary point k = (0.5, 0, 0)", "distance_to_the_next_valence_band_eV": 0.28}, "structure": {"cell": {"a": 7.391, "b": 5.295, "c": 12.61, "beta": 119.17}, "sites": [["Ag", "4e", 0.1308, 0.238, 0.0452], ["C", "4e", 0.1667, 0.1968, 0.8058], ["C", "4e", 0.2745, 0.6591, 0.4314], ["C", "4e", 0.3331, 0.6129, 0.2609], ["C", "4e", 0.3652, 0.7463, 0.361], ["O", "4e", 0.2679, 0.7156, 0.0138], ["N", "4e", 0.1869, 0.0796, 0.9039], ["N", "4e", 0.2254, 0.1085, 0.7282], ["H", "4e", 0.0955, 0.1185, 0.2873], ["H", "4e", 0.3883, 0.6806, 0.2008], ["H", "4e", 0.4536, 0.5795, 0.8866]], "relaxed_in": "r²SCAN+rVV10", "starting_structure": "a measured one from the Crystallography Open Database"}, "ground_state": {"method": "r²SCAN+rVV10", "program": "dft", "energy_above_hull_meV_per_atom": 249, "magnetic_order": "none"}, "notes_on_the_results": {"notes": ["Two bands meet at the conduction bottom.", "The remaining notes are on the crystal's structure and ground state.", "Its volume ends 6% smaller than in the measured structure from which it began. The calculation leaves out thermal and zero-point expansion."]}, "run_times": {"this_property": ["r²SCAN+rVV10 single point with band energies, 7 runs (44 atoms, 24 k-points): from 9 s (bands at 1 k-point) to 42 s (bands at 320 k-points) on 16 vCPUs (AMD EPYC), summing to 3.2 min.", "BoltzTraP2, band interpolation and Boltzmann transport (44 atoms, 8 bands, 561 irreducible k-points): 16 s on 4 vCPUs (Intel Xeon).", "Together these used 52 vCPU-minutes."]}}